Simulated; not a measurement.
{"formula": "Ag2IrF6", "space_group": "C2/m", "property": "phonon spectrum", "method": {"name": "harmonic phonons by finite displacements in r²SCAN", "program": "Our DFT code for the forces and phonopy 4.13 for the interpolation, with our own scripts for the force constants and sums", "known_error": "In our tests of r²SCAN, 11 of 136 crystals with a measured structure had an imaginary mode, and in 7 crystals whose lowest mode was at 20i to 73i cm⁻¹, VASP's lay within 9 cm⁻¹ of it."}, "notes": ["The force constants are from frozen waves at 9 distinct wavevectors, on a superlattice that is at least 11 Å across.", "The zone's boundary is listed only where a wave doubles the cell.", "The dispersion's lines are in the reciprocal axes of the conventional cell, and run from Γ up to the wave that doubles the primitive cell. A point with * is interpolated, which is least sure for the lowest branches, and can make a real mode imaginary. Without the LO–TO splitting, its longitudinal modes may be too low at ζ = 0, and any interpolated point is less sure.", "A negative frequency is an imaginary one.", "Wavevectors q are in the reciprocal axes of the conventional cell. After ≡ comes the shortest equivalent one.", "The values leave out spin–orbit coupling.", "The remaining notes are on the crystal's structure and ground state.", "The ground state's two gaps alone don't show whether spin–orbit coupling has inverted the bands.", "The magnetic orders were compared without spin–orbit coupling, which is strong on Ir, and can change which is lowest.", "r²SCAN can choose the wrong magnetic order, or give one to a crystal that really has none."], "caution": "Some of these results are doubtful; see the notes after them.", "values": {"has_imaginary_modes": true, "most_imaginary_frequency_cm-1": -595, "most_imaginary_at": "q = (1, 0, 0) ≡ (0, 1, 0)", "highest_frequency_cm-1": 586, "optical_frequencies_at_gamma_cm-1": [-556, -20, 58, 72, 94, 107, 118, 129, 129, 164, 191, 204, 210, 219, 220, 234, 247, 279, 281, 504, 516, 535, 536, 571], "frequencies_at_zone_boundary_cm-1": {"q = (1, 0, 0) ≡ (0, 1, 0)": [-595, 9, 29, 48, 63, 68, 72, 84, 89, 93, 117, 143, 145, 186, 205, 224, 225, 240, 242, 249, 266, 287, 513, 518, 543, 547, 557], "q = (1/2, 1/2, 0)": [-516, 23, 27, 56, 68, 77, 80, 85, 86, 98, 109, 127, 131, 187, 205, 217, 222, 234, 242, 252, 279, 290, 505, 528, 535, 539, 581], "q = (0, 0, 1/2)": [-511, 39, 59, 63, 70, 70, 77, 86, 94, 108, 108, 118, 168, 175, 186, 223, 226, 231, 233, 244, 285, 290, 517, 526, 526, 539, 586], "q = (1/2, 1/2, 1/2)": [-355, 23, 40, 48, 51, 61, 74, 77, 93, 109, 125, 142, 156, 173, 188, 222, 225, 232, 242, 253, 276, 294, 509, 519, 532, 547, 551], "q = (1, 0, 1/2) ≡ (0, 1, 1/2)": [-160, 26, 39, 51, 57, 80, 83, 86, 101, 107, 117, 134, 150, 160, 189, 229, 230, 238, 247, 261, 287, 298, 507, 520, 520, 544, 550]}, "dispersion_cm-1": {"(ζ, 0, 0)": {"ζ = 0": [-556, -20, 0, 0, 0, 58, 72, 94, 107, 118, 129, 129, 164, 191, 204, 210, 219, 220, 234, 247, 279, 281, 504, 516, 535, 536, 571], "ζ = 1/2*": [-515, 26, 44, 50, 56, 71, 82, 83, 89, 102, 113, 125, 130, 187, 206, 219, 220, 234, 238, 252, 279, 290, 505, 533, 534, 539, 577], "ζ = 1": [-595, 9, 29, 48, 63, 68, 72, 84, 89, 93, 117, 143, 145, 186, 205, 224, 225, 240, 242, 249, 266, 287, 513, 518, 543, 547, 557]}, "(0, ζ, 0)": {"ζ = 0": [-556, -20, 0, 0, 0, 58, 72, 94, 107, 118, 129, 129, 164, 191, 204, 210, 219, 220, 234, 247, 279, 281, 504, 516, 535, 536, 571], "ζ = 1/2*": [-576, -14, 28, 34, 54, 57, 61, 96, 97, 102, 124, 139, 154, 188, 205, 215, 220, 227, 240, 248, 276, 283, 510, 516, 536, 538, 569], "ζ = 1": [-595, 9, 29, 48, 63, 68, 72, 84, 89, 93, 117, 143, 145, 186, 205, 224, 225, 240, 242, 249, 266, 287, 513, 518, 543, 547, 557]}, "(0, 0, ζ)": {"ζ = 0": [-556, -20, 0, 0, 0, 58, 72, 94, 107, 118, 129, 129, 164, 191, 204, 210, 219, 220, 234, 247, 279, 281, 504, 516, 535, 536, 571], "ζ = 1/4": [-532, 22, 32, 36, 49, 68, 84, 86, 103, 113, 115, 128, 165, 181, 196, 212, 218, 230, 238, 246, 282, 286, 511, 520, 531, 538, 580], "ζ = 1/2": [-511, 39, 59, 63, 70, 70, 77, 86, 94, 108, 108, 118, 168, 175, 186, 223, 226, 231, 233, 244, 285, 290, 517, 526, 526, 539, 586]}}, "density_of_states": {"bin_width_cm-1": 40, "percent_of_modes": [7, 14, 14, 8, 6, 15, 6, 6, 0, 0, 0, 0, 5, 10, 3], "percent_imaginary": 4.2}, "mean_frequency_cm-1": null, "zero_point_energy_meV_per_atom": null, "vibrational_entropy_J_per_K_mol_atoms": null, "isochoric_heat_capacity_J_per_K_mol_atoms": null}, "structure": {"cell": {"a": 5.83, "b": 9.37, "c": 4.873, "beta": 94.4}, "sites": [["Ag", "4g", 0, 0.3484, 0], ["Ir", "2c", 0, 0, 0.5], ["F", "4i", 0.2748, 0, 0.3023], ["F", "8j", 0.1413, 0.1484, 0.742]], "relaxed_in": "r²SCAN", "starting_structure": "a calculated one, made by putting other elements into a structure from the Materials Project or the Crystallography Open Database and relaxing it with the learned potential PET-OMat"}, "ground_state": {"method": "r²SCAN", "program": "our DFT code", "energy_above_hull_meV_per_atom": 0, "magnetic_order": "ferromagnetic", "kind_of_order_is_decided_in_this_method": false}, "notes_on_the_results": {"notes": ["With so small a gap the electrons are smeared by 0.15 eV, as a metal's are, which can put some of them across it.", "The band gap in r²SCAN is too small for Born charges, so the LO–TO splitting is left out near Γ, and the top of each band of modes may be too low. So may the highest frequency, and any gap between the bands may be too wide or not be real.", "There are imaginary modes at 9 of the 9 wavevectors that were calculated. The lowest calculated mode is 595i cm⁻¹ at the zone-boundary point q = (1, 0, 0) ≡ (0, 1, 0). It has 99% of its kinetic energy on F. F moves furthest. So the crystal, as calculated, would distort at 0 K.", "The sums over the modes don't count as values, since they need every mode to be real. With every imaginary mode, which is 4.2% of all, taken as a real one of the same size, the sums over the zone give a mean frequency of 230 cm⁻¹, a zero-point energy of 42.9 meV per atom, and at 298 K an entropy of 32.5 and a heat capacity of 21.7 J/(K·mol of atoms). The lowest gap in the spectrum runs from 298 to 496 cm⁻¹.", "In a magnet with a gap, an imaginary mode of over half the spectrum's highest frequency may mean that the electrons' calculated state is itself unstable, or nearly so, to another order of charges or orbitals. Its size may then be far off, and it needn't show that the real crystal distorts.", "The forces are those of its calculated ferromagnetic order at 0 K.", "The remaining notes are on the crystal's structure and ground state.", "The crystal's relaxation began in space group P-31m with 9 atoms in the primitive cell, and didn't keep that symmetry.", "The magnetic order is undecided, since the lowest states are too close to rank with confidence.", "The gap depends on the order: in r²SCAN and on the same k-points, another state, with opposed spins and no net moment, has a gap that is 0.10 eV wider.", "Without a U, the gap in r²SCAN of a compound with moments on an open d shell can be several times too narrow.", "Spin–orbit coupling takes the ground state's largest spin moment from 0.49 to 0.33 μB."]}, "run_times": {"this_property": ["Our DFT code, r²SCAN single point, 104 runs (spin-polarised): from 34 s (9 atoms, 768 k-points) to 18 min (36 atoms, 192 k-points) on 16 vCPUs, summing to 8.0 h.", "phonopy, phonon spectrum and thermal properties from given force constants (9 atoms): 1 s on 4 vCPUs (Intel Xeon).", "phonopy, phonon density of states from given force constants (9 atoms): 1 s on 4 vCPUs (Intel Xeon).", "phonopy, phonon dispersion from given force constants (9 atoms): 1 s on 4 vCPUs (Intel Xeon).", "Together these used 127 vCPU-hours."]}}